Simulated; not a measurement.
{"formula": "Ti2GeC", "space_group": "P6_3/mmc", "property": "the elastic constants, and the bulk, shear and Young's moduli", "method": {"name": "small strains, starting from the crystal as relaxed in vdW-DF2", "program": "VASP 6.6.1", "run_in": "vdW-DF2", "as_run": ["VASP strained the relaxed crystal, in vdW-DF2."], "in_general": "The cell is strained slightly along each independent direction, its atoms are relaxed, and the elastic constants are read from the stresses, in the ground state's own method and magnetic order. The moduli are Hill's means for a dense polycrystal at 0 K. They say how a perfect crystal gives at first, and nothing of when it yields or breaks. Our DFT code, VASP or ABINIT gives the forces and stresses, and our own scripts fit the constants to them. Outside our DFT code they also relax the atoms, and they correct VASP's stress for its cutoff."}, "notes": ["VASP strained the relaxed crystal, in vdW-DF2."], "structure": {"cell": {"a": 3.169, "c": 13.148}, "sites": [["Ti", "4f", "1/3", "2/3", 0.5881], ["Ge", "2c", "1/3", "2/3", 0.25], ["C", "2a", 0, 0, 0]], "relaxed_in": "vdW-DF2", "starting_structure": "a calculated one from the Materials Project"}, "values": {"bulk_modulus_in_GPa": 130, "shear_modulus_in_GPa": 87, "Young's_modulus_in_GPa": 214}, "notes_on_the_results": {"notes": ["Elastic constants in GPa (atoms relaxed under strains of about 2%, x along a and y in the plane of a and b): C₁₁ = 243, C₁₂ = 69.8, C₁₃ = 73.6, C₃₃ = 247, C₄₄ = 88.8.", "A polycrystal, by Hill's mean: bulk modulus 130 GPa, shear modulus 87.3 GPa, Young's modulus 214 GPa, Poisson's ratio 0.23."]}, "run_times": {"this_calculation": ["The learned potential PET-OMat, finite-difference Hessian to precondition DFT's relaxation, 4 runs (8 atoms): 9 to 12 s each on 4 vCPUs (AMD EPYC), summing to 43 s.", "VASP, vdW-DF2 relaxation in a fixed cell for the elastic constants, 4 runs (8 atoms, 2,646 k-points): from 8.7 min (3 steps) to 67 min (4 steps) on 16 vCPUs (AMD EPYC), summing to 2.3 h.", "Together these used 37 vCPU-hours."]}}